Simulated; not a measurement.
{"formula": "V3Rh3Ir2", "space_group": "Immm", "property": "relaxed structure and formation energy", "method": {"name": "r²SCAN", "program": "dft", "known_error": "On magnetic metals in our tests, it missed measured formation enthalpies by 0.08 eV per atom and volumes by 2% on average. Its competing phases and elements may have used any of our builds. Put on one zero, their energies agreed within 0.13 meV per atom in nine of ten, but about one magnetic run in fifty ended in another state."}, "notes": ["A learned potential took the relaxation's first steps, and DFT finished it. No distortion of lower symmetry was looked for, except any that an order of spins or orbitals brings, so the crystal may be unstable against one.", "The values with spin–orbit coupling rest on a further run, with no atom moved and the spins started along c. All the others leave it out.", "The hull is built from a list of measured and predicted phases of these elements, in the same method. Most of those were relaxed by a learned potential and then loosely by DFT, which in a few left the potential's cell as it was.", "In our tests the cohesive energies of 22 transition metals missed by 0.4 eV per atom on average, and a compound carries its elements' errors in proportion.", "The states at the Fermi level are averaged over about 0.1 eV.", "A label such as V1 counts that element's sites, in the structure's order.", "The formation energy is relative to bcc V, fcc Rh and fcc Ir.", "Our list of phases has no other structure of this formula, so none was compared.", "r²SCAN can give a metal moments that are too large, or that the real one lacks, and can choose the wrong order."], "caution": "Some of these results are doubtful; see the notes after them.", "values": {"formation_energy_eV_per_atom": -0.428, "energy_above_hull_meV_per_atom": 87, "cohesive_energy_eV_per_atom": 6.0, "band_gap_eV": 0.0, "states_at_fermi_level_per_eV_per_atom": 0.8, "unenhanced_sommerfeld_coefficient_mJ_per_K2_per_mol_of_atoms": 1.88, "density_g_per_cm3": 12.77, "volume_Å3_per_atom": 13.75, "magnetic_order": "ferromagnetic", "kind_of_order_is_decided_in_this_method": false, "net_moment_μB_per_formula_unit": 1.81, "formation_energy_with_spin_orbit_eV_per_atom": -0.429, "band_gap_with_spin_orbit_eV": 0.0, "states_at_fermi_level_with_spin_orbit_per_eV_per_atom": 0.81, "dimensions_of_bonding": 3, "is_polar": false, "nearest_neighbours_Å": {"V–Ir": 2.53, "V–Rh": 2.62}, "neighbours": {"V1": "8 Rh (4 at 2.62 and 4 at 2.68 Å) and 4 V at 2.82 Å [cuboctahedron]", "V2": "4 Ir (2 at 2.53 and 2 at 2.69 Å), 6 Rh (4 at 2.68 and 2 at 2.75 Å) and 2 V at 2.82 Å [cuboctahedron]", "Rh1": "8 V (4 at 2.68 and 4 at 2.75 Å) and 4 Rh at 2.69 Å [cuboctahedron]", "Rh2": "6 V (2 at 2.62 and 4 at 2.68 Å), 2 Rh at 2.69 Å and 4 Ir (2 at 2.73 and 2 at 2.75 Å) [cuboctahedron]", "Ir": "4 V (2 at 2.53 and 2 at 2.69 Å), 4 Ir at 2.68 Å and 4 Rh (2 at 2.73 and 2 at 2.75 Å) [cuboctahedron]"}, "lowest_mixture_of_other_formulas": [{"formula": "VIr", "space_group": "Cmmm", "share_of_atoms": 0.5, "formation_energy_eV_per_atom": -0.605, "structure_is_from": "the Materials Project"}, {"formula": "VRh3", "space_group": "P6_3/mmc", "share_of_atoms": 0.5, "formation_energy_eV_per_atom": -0.424, "structure_is_from": "the Materials Project"}], "energy_above_that_mixture_meV_per_atom": 87}, "structure": {"cell": {"a": 3.68, "b": 3.893, "c": 15.357}, "sites": [["V", "2a", 0, 0, 0], ["V", "4j", 0.5, 0, 0.3669], ["Rh", "2c", 0.5, 0.5, 0], ["Rh", "4j", 0.5, 0, 0.1212], ["Ir", "4i", 0, 0, 0.2541]], "relaxed_in": "r²SCAN", "before_relaxation": {"source": "a calculated one from the Alexandria database", "space_group": "Immm", "cell": {"a": 3.723, "b": 3.899, "c": 15.478}, "sites": [["V", "2a", 0, 0, 0], ["V", "4j", 0.5, 0, 0.3671], ["Rh", "2c", 0.5, 0.5, 0], ["Rh", "4j", 0.5, 0, 0.1209], ["Ir", "4i", 0, 0, 0.2527]]}}, "notes_on_the_results": {"notes": ["The VRh₃ in the mixture lies 9 meV per atom below a measured form, which is in space group Pm-3m (COD 1523066).", "The magnetic order is undecided, since the lowest states are too close to rank with confidence."]}, "run_times": {"relaxation_and_ground_state": ["The learned potential PET-OMat, first guess at the structure, which DFT may not use (8 atoms): 16 s on 4 vCPUs (AMD EPYC).", "r²SCAN single point, 8 runs (8 atoms): from 15 s (72 k-points, spin-polarised) to 36 s (400 k-points, spin-polarised, light settings) on 4 vCPUs (Intel Xeon), summing to 3.8 min.", "r²SCAN single point, 11 runs (spin-polarised): from 10 s (8 atoms, 1,024 k-points) to 62 s (16 atoms, 200 k-points, light settings) on 16 vCPUs, summing to 4.4 min.", "r²SCAN relaxation, 4 runs (spin-polarised): from 15 s (8 atoms, 384 k-points, 6 steps) to 57 s (16 atoms, 512 k-points, 6 steps) on 16 vCPUs, summing to 2.5 min.", "r²SCAN single point with band energies (8 atoms, 1,024 k-points, bands at 327 k-points, spin-polarised): 45 s on 16 vCPUs (Intel Xeon).", "r²SCAN single point with density of states (8 atoms, 243 k-points, 1,944-point k-mesh for the density of states, spin-polarised): 30 s on 16 vCPUs (AMD EPYC).", "r²SCAN+SOC single point with density of states (8 atoms, 243 k-points, 1,944-point k-mesh for the density of states): 33 s on 16 vCPUs (AMD EPYC).", "Together these used 2.6 vCPU-hours."]}}